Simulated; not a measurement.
{"fragment": "cyclo[C(CHCH3)CHCHCHCH]", "formula": "C7H8", "face": "Ni(111)", "about": "Part of a network of reactions for the thermal atomic layer deposition of Ni on itself. The slab was cut from the crystal at rev-vdW-DF2's lattice (a = 3.497 Å), and is 6.1 Å thick, with its lowest 50% of atoms held. It's a magnet in rev-vdW-DF2, with up to 0.7 μB on an atom, and the learned potentials that proposed its structures take no spin. In rev-vdW-DF2's tests of this slab with Cl, CO and an adatom, a finer k-mesh than the energies' moved an energy of adsorption by up to 0.01 eV (0.8%), a wider cell (where the site was the same) by 0.007 eV (0.4%), and more held layers by 0.01 eV (0.6%), where the percentages are of those energies' mean size. r²SCAN+rVV10 makes the clean slab a stronger magnet than rev-vdW-DF2 does (0.81 μB an atom against 0.65), and can stand apart on it: counted from CH₄ and H₂, it puts a C atom 0.48 eV higher, against at most 0.13 on the pure metals without spin.", "method": "Plane-wave PAW DFT. rev-vdW-DF2 made the structures and vibrations, from starts that learned potentials proposed, and r²SCAN+rVV10, optB88-vdW and RPBE are single points on those structures. optB88-vdW is close kin to rev-vdW-DF2, so their agreement shows little, and RPBE has no dispersion, so it binds large fragments too weakly. A star marks what is adsorbed. Each fragment is alone in its cell on a clean face, where a film that grows is crowded and rough. Energies are electronic, with no zero-point energy unless they say so. The slab is Ni64, with its lowest 32 atoms held, in a cell of 0.85 nm² by 22.5 Å, with a dipole correction. Its k-mesh is 2×2 shifted for structures and 3×3 shifted for energies, which are extrapolated from a Gaussian smearing of 0.2 eV. Each energy had a search for lower electronic states. rev-vdW-DF2's also tested for a magnet, and the other methods have spin only where it found one. Free molecules and solids were relaxed in rev-vdW-DF2 too, in cells and meshes of their own, and each method has one cutoff for them and the slab. Atoms count as bonded within 1.22 times the sum of their covalent radii plus 0.1 Å, and hollows of different stacking aren't told apart. Wavenumbers are with the slab held still, so by the reduced mass the stretch of a bond to one of its atoms is too low, by up to about half where that atom is much the lighter.", "search": "The learned potential PET-MAD relaxed 112 starts, which were made by docking it at random sites. It then tried 96 changes to the lowest. Another learned potential relaxed 144 more starts. DFT relaxed 5 of the proposed structures.", "known_errors": ["Against 9 binding energies of H, O and small molecules on Ru, Rh and Ir, derived from measurements, the mean absolute error was 0.33 eV (29% of the mean size) in rev-vdW-DF2, 0.49 (43%) in r²SCAN+rVV10, 0.33 (29%) in optB88-vdW and 0.29 (25%) in RPBE. In rev-vdW-DF2, all of them were too strong. RPBE's error is mostly that of NH₃ and two alkanes, which it binds too weakly or not at all. In rev-vdW-DF2, 7 differences between them of over 0.2 eV (0.61 on average) were 25% off, and 100% had the right sign. So rev-vdW-DF2 missed our pass mark (0.2 eV and 25%, with differences under 50% off and 85% right in sign). Trends between faces are barely tested. No measured case had a halogen, a precursor or a large ligand, or was on Mo or a compound.", "A random 75 early fragments were searched again, about three times as hard and from another seed. In rev-vdW-DF2 that found a state over 0.1 eV lower (3% of a mean formation energy) in 6 of them, by at most 0.8 eV. The larger ones among them had had about 50 to 65 starts on PET-MAD, where later ones have 112."], "first_starts_that_became_something_else_on_PET-MAD": {"cyclo[C(CHCH3)CCHCHCH]* + H*": 8, "cyclo[C(CHCH3)CHCCHCH]* + H*": 1, "cyclo[C(CCH3)CHCHCHCH]* + H*": 1}, "adsorption_energy_eV": {"reaction": "cyclo[C(CHCH3)CHCHCHCH](g) → cyclo[C(CHCH3)CHCHCHCH]*", "rev-vdW-DF2": -2.83, "r²SCAN+rVV10": -3.0, "optB88-vdW": -2.71, "RPBE": -0.86, "range": "2.14 eV, 91% of their mean size (0.29 eV without RPBE)", "signs": "agree"}, "formation_energy_eV": {"reaction": "7 CH4(g) → cyclo[C(CHCH3)CHCHCHCH]* + 10 H2(g)", "rev-vdW-DF2": 5.45, "r²SCAN+rVV10": 6.34, "optB88-vdW": 5.51, "RPBE": 8.17, "range": "2.72 eV, 43% of their mean size (0.89 eV without RPBE)", "signs": "agree"}, "desorption": {"about": "Whole, by detailed balance with an ideal gas, assuming that every collision sticks with no barrier, on 15 sites a nm². It may react sooner. The adsorbate's atoms vibrate harmonically on a rigid slab, with imaginary modes and those under 50 cm⁻¹ raised to that, which understates the entropy of what is loosely bound.", "°C": [200, 300, 400], "rev-vdW-DF2_zero_point_change_on_adsorbing_eV": -0.02, "free_energy_of_adsorption_at_10_Pa_eV": {"rev-vdW-DF2": [-1.42, -1.12, -0.83], "r²SCAN+rVV10": [-1.59, -1.29, -1.0], "optB88-vdW": [-1.3, -1.0, -0.71], "RPBE": [0.55, 0.85, 1.14]}, "log10_rate_constant_per_s": {"rev-vdW-DF2": [-11.2, -6.0, -2.3], "r²SCAN+rVV10": [-13.0, -7.5, -3.6], "optB88-vdW": [-9.9, -4.9, -1.4], "RPBE": [9.8, 11.3, 12.4], "range": [22.8, 18.8, 16.0], "range_without_RPBE": [3.1, 2.6, 2.2]}}, "in_rev-vdW-DF2": {"bonded": "C to 1 Ni (×5)", "bonds_to_the_slab_Å": {"C5–Ni(s)": [2.0], "C8–Ni(s)": [1.98], "C10–Ni(s)": [2.1], "C12–Ni(s)": [2.09], "C14–Ni(s)": [1.99]}, "own_bonds_Å": {"C1–C5": 1.51, "C5–C7": 1.44, "C7–C8": 1.47, "C8–C10": 1.46, "C10–C12": 1.44, "C7–C14": 1.46, "C12–C14": 1.47}, "bader_charge_e": -0.34, "bader_charges_e": {"C1": 0.03, "C5": -0.08, "C7": -0.08, "C8": -0.12, "C10": -0.12, "C12": -0.12, "C14": -0.12}, "work_function_eV": {"clean": 5.33, "with_it": 4.09}, "d_band_centre_of_the_bonded_atoms_when_clean_eV": -1.46, "moment_of_the_cell_μB": {"clean": 41.45, "with_it": 39.67}, "largest_move_of_a_slab_atom_Å": 0.19, "wavenumbers_cm-1": "67 80 83 184 199 247 283 306 365 427 432 573 596 616 737 746 750 783 836 855 856 948 960 973 1009 1025 1046 1153 1192 1251 1289 1306 1340 1352 1395 1416 1432 2885 2945 2978 2991 3053 3069 3079 3090", "poses_and_their_eV_above_it_on_the_structures_mesh": [["C to 1 Ni (×5)", 0.0], ["C to 1 Ni (×6)", 0.24]], "structure_Å": "C1 0.00 0.00 2.91; H2 -0.22 0.08 3.99; H3 0.22 1.01 2.53; H4 0.92 -0.60 2.79; C5 -1.16 -0.65 2.19; H6 -1.32 -1.70 2.48; C7 -2.39 0.08 2.02; C8 -3.73 -0.53 2.00; H9 -3.92 -1.50 2.46; C10 -4.71 0.56 2.06; H11 -5.72 0.42 2.45; C12 -4.00 1.81 2.07; H13 -4.41 2.74 2.47; C14 -2.56 1.53 2.03; H15 -1.84 2.21 2.48; Ni(s) -1.06 -0.69 0.19; Ni(s) -3.57 -0.74 0.05; Ni(s) -4.79 1.46 0.16; Ni(s) -2.28 1.50 0.06"}, "run_times": ["a search for a fragment's poses with the learned potential PET-MAD (79 atoms): 730 s on 16 vCPUs (AMD EPYC).", "relaxations with a learned potential, and not DFT (79 atoms): 14 s on one shared H100.", "rev-vdW-DF2 relaxation of a slab, 6 runs (64 to 79 atoms): 78 to 498 s each on 16 vCPUs (AMD EPYC, Intel Xeon).", "rev-vdW-DF2 single point on a slab, with a search for lower electronic states, 3 runs (64 to 79 atoms): 145 to 182 s each on 16 vCPUs (AMD EPYC, Intel Xeon).", "r²SCAN+rVV10 single point on a slab, with a search for lower electronic states, 2 runs (64 to 79 atoms): 525 to 550 s each on 16 vCPUs (AMD EPYC, Intel Xeon).", "optB88-vdW single point on a slab, with a search for lower electronic states, 2 runs (64 to 79 atoms): 158 to 424 s each on 16 vCPUs (AMD EPYC, Intel Xeon).", "RPBE single point on a slab, with a search for lower electronic states, 2 runs (64 to 79 atoms): 190 to 316 s each on 16 vCPUs (Intel Xeon).", "rev-vdW-DF2 force constants of an adsorbate by finite differences in the DFT code, 3 runs (79 atoms): 587 to 1,016 s each on 16 vCPUs (AMD EPYC, Intel Xeon)."]}